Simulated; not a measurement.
{"formula": "Co4Ni2Ir3", "space_group": "C2/m", "property": "orbital make-up of the electronic states", "method": {"name": "r²SCAN, with Löwdin's projections of the states", "program": "our DFT code", "known_error": "In our tests on 61 crystals, our DFT code and VASP agreed within 0.05 eV on a centre and 1 point on a share nine times in ten, but another choice of orbitals often changes a share by 10 to 60% of itself, and typically moves a centre by 0.1 eV, or by 0.3 for an early metal's d and 0.7 for a metal's p."}, "notes": ["Our DFT code projects the states on free atoms' orbitals, made orthogonal by Löwdin's method, and our own script averages over energy, so counts and shares are approximate.", "A shell's centre is the mean energy of the middle 80% of its filled states, over all its element's atoms, and its marks are the means around their 10% and 90% points. Its count includes its share of the bonds, so a formally empty shell has one too.", "Energies are from the Fermi level, and states are counted down to −12 eV. A shell may have gaps between its marks, so its centre is a mean and needn't be a level. Weight in a distant band can pull a mark far out, and the centre too.", "Densities of states are of both spins, and are converged to about 5%, except beside narrow peaks and in dips. Those at the Fermi level are averaged over about 0.1 eV, so beside a steep edge they take in its tail.", "The rest of the states lies in shells that aren't named, such as most elements' outer s, or in no orbital, as between the atoms. Most metals' empty p shells aren't projected on, so their neighbours' counts and shares take in part of that weight.", "These states are calculated without spin–orbit coupling, which would split Ir 5d.", "The remaining notes are on the crystal's structure and ground state.", "r²SCAN puts the magnetic metals Cr, Fe and Co too low in energy beside many of their compounds, so one that has been made can seem unstable, most of all where that element is among its competing phases.", "r²SCAN can give a metal moments that are too large, or that the real one lacks, and can choose the wrong order."], "structure": {"cell": {"a": 10.675, "b": 3.694, "c": 5.819, "beta": 108.53}, "sites": [["Co", "4i", 0.1143, 0, 0.6698], ["Co", "4i", 0.3239, 0, 0.9939], ["Ni", "4i", 0.2247, 0, 0.3343], ["Ir", "2a", 0, 0, 0], ["Ir", "4i", 0.4428, 0, 0.6626]], "relaxed_in": "r²SCAN", "starting_structure": "a calculated one from the Alexandria database"}, "values": {"filled_shells": {"Co 3d": {"electrons_per_atom": 7.7, "centre_eV": -2.83, "lower_mark_eV": -5.1, "upper_mark_eV": -0.7}, "Ni 3d": {"electrons_per_atom": 8.8, "centre_eV": -2.27, "lower_mark_eV": -4.4, "upper_mark_eV": -0.7}, "Ir 5d": {"electrons_per_atom": 8.0, "centre_eV": -3.67, "lower_mark_eV": -6.2, "upper_mark_eV": -0.7}}, "states_at_the_fermi_level_per_eV_per_atom": 1.0, "mean_states_per_eV_per_atom_in_ranges_from_the_fermi_level": {"−1.5 to 0 eV": 1.32, "−0.3 to 0 eV": 1.1, "0 to 0.3 eV": 0.96, "0 to 1.5 eV": 1.01}, "shares_at_the_fermi_level_percent": {"Co 3d": 44, "Ir 5d": 30, "Ni 3d": 19, "the rest": 7}, "states_at_the_fermi_level_per_eV_per_atom_of_its_element": {"Co 3d": 0.99, "Ni 3d": 0.85, "Ir 5d": 0.91}}, "ground_state": {"method": "r²SCAN", "program": "our DFT code", "energy_above_hull_meV_per_atom": 59, "magnetic_order": "ferromagnetic"}, "notes_on_the_results": {"notes": ["Within 1.5 eV of the Fermi level the density of states, per eV and atom and averaged over about 0.1 eV, is highest (1.76) at −1.45 eV. Within 1.5 eV of the Fermi level it is lowest (0.57) at the upper end of that range."]}, "run_times": {"this_property": ["Our DFT code, r²SCAN single point with density of states (9 atoms, 700 k-points, 4,332-point k-mesh for the density of states, spin-polarised): 5.0 min on 16 vCPUs (Intel Xeon)."]}}